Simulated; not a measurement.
{"subject": "Diffusion of Cl in place of W, with one W vacancy, along the (114)[1-10] symmetric tilt boundary of WSi2 (C11b)", "series": ["Vacancies, alone or with a guest, diffusing along the (114)[1-10] symmetric tilt boundary of WSi2 (C11b), in which the moving element changes", "Diffusion of Cl in place of W, with one W vacancy, along grain boundaries of WSi2 (C11b), in which the boundary changes"], "method": "Plane-wave PAW r²SCAN, at a cutoff of 360 eV, with no spin–orbit coupling, zero-point energy, tunnelling or entropy. The periodic cell has 144 sites and one defect, 9.1 Å from its images. Its size is fixed, as are the atoms at its second boundary, 12.0 Å away. The perfect crystal's cell has 81 sites, and meshes that are about as dense. The perfect crystal's lowest form was also relaxed in r²SCAN in a cell of 432 sites. That changes its lowest energy by -0.13 eV in r²SCAN, -0.13 eV in PBEsol and -0.14 eV in RPBE, and the segregation energies count from there. The perfect crystal's barriers are still the smaller cell's. A learned potential proposed the defect's forms and the hops between them, some of several atoms at once, within about 4.5 Å of the boundary. An optimiser of ours then relaxed on r²SCAN's forces the forms that might be lowest, and the forms and saddles of the lowest routes, aiming at 0.03 eV/Å, on 4 k-points and with a Gaussian smearing of 0.25 eV. Those runs had no spin. It passed by those of the host's hops that the potential, corrected by the case's DFT results, put about 0.3 eV or more under their route's top. For some lesser hop it found only a path that stays under the route's top, and no saddle. Hops in which atoms pass from site to site in a ring round the cell, or that take an antisite about half its width from the rest of the defect, were left out. Each relaxed hop was traced from end to end, in steps that move no atom by more than about 1 Å, so a short one may have no points but its ends and its top. No frequencies were calculated. Each energy is a single point on 29 k-points, with a search for lower electronic states, extrapolated from a smearing of 0.15 eV. There the program solves a few k-points and interpolates to the rest, and the search's trials take a coarser mesh. The other methods are such single points on r²SCAN's deciding structures, on 29 k-points, scaled to their own volume of WSi2: PBEsol (390 eV, lengths × 0.9988) and RPBE (390 eV, lengths × 1.011). Lengths, charges and moments are r²SCAN's. A route is a chain of hops that carries Cl on without end, at least partly along the named direction, and its migration barrier is its highest point over that defect's lowest form. A guest and its vacancy or extra atom travel together, within about half the cell's width, so routes on which they part are left out. Of the host's atoms only W was sent from site to site, so forms and routes with antisites weren't sought, though any that turned up count. They could raise or lower the barrier. Each migration barrier counts from the lowest state in its own cell, so where the boundary binds the mover it can have a higher one than the crystal and still carry more.", "known_errors": "In random cases without a gap, a second search, twice as hard and on another potential, changed the easiest direction's value by 0.03 eV on average (2% of the mean value), and by over 0.1 eV in 4 of 32, and the other direction's by 0.02 eV on average (1% of the mean value), and by over 0.1 eV in 3 of 32. In tests, mostly of metals' grain boundaries, a new search in a cell of about twice the area changed the easiest direction's value by 0.15 eV on average (8% of the mean value), and by over 0.1 eV in 7 of 12, and the other direction's by 0.13 eV on average (6% of the mean value), and by over 0.1 eV in 3 of 11. One ordered boundary or interface at 0 K isn't a real one, which is more disordered and has many routes. In MoSi2 and WSi2 a defect's energy can converge slowly with the cell's size. So a weak binding's sign may differ at a lower coverage. ", "lab_check": "Too few measurements could be compared to pass or fail our migration barriers in conducting compounds. The mean error of r²SCAN was 1.56 eV for 3 loosely measured activation energies of guests in films of TiN (205% of their size, with all of ours too high). Such measurements disagree widely, and a film may have open gaps between its grains.", "clean_boundary": {"method": "r²SCAN", "crystal": "C11b", "disorientation_deg": 81.48, "energy_J_m2": 2.038, "excess_volume_A": 0.17, "work_of_separation_J_m2": 3.56, "roomiest_hole_radius_A": 2.04, "roomiest_hole_radius_in_the_bulk_A": 1.74, "repeat_in_coincidence_cells": 1, "found_by": "A search of 1,028 trials on interatomic potentials, ranked by the learned PET-MAD, varied the grains' slide, the boundary's number of atoms and its repeat, at the crystal's composition. r²SCAN relaxed the lowest candidates, and this is the lowest of those that ended soundly, or the simplest that ties with it. Another form lies within 3% of its energy."}, "doubts": ["At the boundary a lone W vacancy's lowest route passes through antisites in r²SCAN. Those weren't sought systematically beside the guest, so the guest's barrier may be too high, and its values don't compare with that vacancy's.", "Some of these results are doubtful; see the notes after them."], "in_the_perfect_crystal": [{"defect": "Cl in place of W, with one W vacancy", "searched": {"PET-MAD": {"starts": 20, "forms": 32, "paths": 198}, "r²SCAN": {"forms": 5, "paths": 2, "further_tops_looked_at": 4}}, "forms": [{"form": "A", "Cl": {"neighbours_A": {"Si": [2.31, 2.31, 2.31, 2.31]}, "next_atom_beyond_those_A": 3.09, "Voronoi_volume_A3": 16.9, "from_the_nearest_W_site_A": 1.59, "Bader_charge_e": -1.06}, "emptiest_W_site_before_it_was_emptied": {"neighbours_A": {"Si": [2.61, 2.61, 2.61, 2.61, 2.61, 2.61, 2.61, 2.61, 2.61, 2.61], "W": [3.21, 3.21, 3.21, 3.21]}, "next_atom_beyond_those_A": 4.14, "Voronoi_volume_A3": 13.4}, "nearest_atom_to_that_site_now_A": 1.63, "Cl_to_that_A": 1.63, "over_the_lowest_form_eV": {"r²SCAN": 0.0}}, {"form": "B", "Cl": {"neighbours_A": {"Si": [2.07, 2.44, 2.45, 2.55, 2.62]}, "next_atom_beyond_those_A": 3.03, "Voronoi_volume_A3": 14.7, "from_the_nearest_W_site_A": 0.89, "Bader_charge_e": -1.02}, "emptiest_W_site_before_it_was_emptied": {"neighbours_A": {"Si": [2.61, 2.61, 2.61, 2.61, 2.61, 2.61, 2.61, 2.61, 2.61, 2.61], "W": [3.21, 3.21, 3.21, 3.21]}, "next_atom_beyond_those_A": 4.14, "Voronoi_volume_A3": 13.4}, "nearest_atom_to_that_site_now_A": 2.2, "Cl_to_that_A": 4.47, "over_the_lowest_form_eV": {"r²SCAN": 0.42}}], "main_hops": [{"hop": 1, "between_forms": ["A", "B"], "atoms_that_move_A": [["W", 3.29], ["Cl", 1.75]], "Cl_at_the_top": {"neighbours_A": {"Si": [2.26, 2.27, 2.42, 2.61], "W": [2.39]}, "next_atom_beyond_those_A": 3.08, "Voronoi_volume_A3": 15.9, "Bader_charge_e": -0.97}, "top_over_its_two_ends_eV": {"r²SCAN": [6.54, 6.12]}, "top_over_the_lowest_form_eV": {"r²SCAN": 6.54}}], "lowest_route_in_any_direction": {"hops_in_a_repeat": 3, "repeat_A": 3.21, "highest_hop": 1, "migration_barrier_eV": {"r²SCAN": 6.54, "PBEsol": 6.35, "RPBE": 6.01}}}], "structures": {"of": "Cl in place of W, with one W vacancy, at the boundary, relaxed in r²SCAN", "cell_A": [[6.8128, -5.9878, 0.0], [6.8128, 5.9878, 0.0], [0.0, 0.0, 24.0096]], "boundary_at_z_A": 12.0, "symbols": "Si Si Si Si Si Si Si Si Si Si Si Si Si Si Si Si Si Si W W W W W W Si Si Si Si Si Si Si Si Si Si Si Si Si Si Si Si Si Si Si Si Si Si Si Si Si Si Si Si Si Si Si Si Si Si Si Si Si Si Si Si Si Si Si Si Si Si Si Si Si Si Si Si Si Si Si Si Si Si Si Si Si Si Si Si Si Si Si Si Si Si Si Si Si Si Si Si Si Si W W W W W W W W W W W W W W W W W W W W W W W W W W W W W W W W W W W W W W W W Cl", "lowest_form_A": [[0.85, 2.56, 0.21], [2.73, 1.5, 1.09], [2.54, 4.21, 1.71], [1.9, 0.11, 22.13], [-0.33, 3.46, 22.42], [2.28, 4.47, 23.36], [5.39, 2.56, 0.21], [7.27, 1.5, 1.09], [7.08, 4.21, 1.71], [6.44, 0.11, 22.13], [4.22, 3.46, 22.42], [6.82, 4.47, 23.36], [9.93, 2.56, 0.21], [11.82, 1.5, 1.09], [11.62, 4.21, 1.71], [10.98, 0.11, 22.13], [8.76, 3.46, 22.42], [11.36, 4.47, 23.36], [0.14, 4.98, 0.59], [4.12, 0.9, 22.95], [4.68, 4.98, 0.59], [8.66, 0.9, 22.95], [9.22, 4.98, 0.59], [13.2, 0.9, 22.95], [0.27, 3.29, 2.59], [0.32, 5.87, 3.07], [2.56, 5.03, 4.1], [0.28, 1.59, 4.54], [2.54, 0.73, 5.54], [2.54, 3.31, 6.05], [0.25, 2.45, 7.03], [0.26, 5.02, 7.52], [2.52, 4.18, 8.54], [0.23, 0.73, 8.98], [0.11, 5.8, 10.16], [2.57, 2.46, 10.34], [-0.05, 1.56, 11.34], [1.45, 3.61, 11.98], [-0.25, 4.56, 13.21], [-0.22, 1.83, 13.69], [2.05, 2.74, 14.57], [2.02, 0.14, 15.09], [-0.25, 0.97, 16.1], [2.01, 4.39, 16.59], [-0.28, 5.26, 17.58], [-0.28, 2.68, 18.06], [1.97, 3.52, 19.08], [1.97, 0.94, 19.55], [-0.3, 1.78, 20.53], [1.93, 5.23, 20.99], [4.81, 3.29, 2.59], [4.86, 5.88, 3.07], [7.1, 5.03, 4.09], [4.82, 1.59, 4.54], [7.09, 0.72, 5.55], [7.08, 3.31, 6.03], [4.8, 2.45, 7.04], [4.79, 5.02, 7.53], [7.04, 4.21, 8.52], [4.78, 0.73, 8.94], [4.72, 5.77, 10.15], [7.15, 2.44, 10.4], [4.52, 1.18, 11.27], [5.68, 3.32, 11.98], [4.25, 4.51, 13.25], [4.31, 1.82, 13.66], [6.59, 2.74, 14.59], [6.56, 0.17, 15.12], [4.28, 0.99, 16.11], [6.56, 4.41, 16.56], [4.27, 5.26, 17.59], [4.26, 2.68, 18.07], [6.52, 3.52, 19.07], [6.51, 0.94, 19.55], [4.24, 1.78, 20.53], [6.48, 5.23, 20.98], [9.35, 3.29, 2.58], [9.4, 5.87, 3.06], [11.65, 5.03, 4.1], [9.37, 1.58, 4.54], [11.63, 0.73, 5.55], [11.62, 3.31, 6.05], [9.34, 2.43, 7.01], [9.33, 5.03, 7.49], [11.6, 4.16, 8.56], [9.28, 0.74, 9.02], [9.32, 5.82, 10.06], [11.49, 2.46, 10.41], [9.12, -0.1, 11.56], [9.32, 2.49, 11.63], [8.76, 4.51, 13.08], [8.87, 1.82, 13.76], [11.11, 2.7, 14.61], [11.12, 0.15, 15.12], [8.83, 0.98, 16.14], [11.09, 4.42, 16.55], [8.81, 5.26, 17.57], [8.8, 2.69, 18.05], [11.06, 3.52, 19.07], [11.06, 0.94, 19.55], [8.78, 1.78, 20.53], [11.02, 5.23, 20.99], [0.36, 0.74, 2.11], [2.56, 2.45, 3.56], [0.28, 4.16, 5.04], [-2.0, 5.87, 6.54], [2.51, 1.58, 7.99], [0.22, 3.29, 9.44], [2.04, 5.32, 14.15], [-0.25, 3.56, 15.56], [1.99, 1.84, 17.07], [4.25, 0.1, 18.55], [-0.31, 4.37, 20.04], [1.98, 2.65, 21.5], [4.91, 0.74, 2.11], [7.1, 2.45, 3.57], [4.83, 4.15, 5.05], [2.54, 5.87, 6.54], [7.05, 1.57, 8.04], [4.78, 3.28, 9.45], [2.15, 1.06, 12.56], [6.71, 1.02, 12.62], [6.57, 5.29, 14.13], [4.29, 3.55, 15.62], [6.54, 1.84, 17.08], [8.79, 0.11, 18.55], [4.23, 4.37, 20.04], [6.52, 2.65, 21.5], [9.45, 0.74, 2.11], [11.64, 2.45, 3.57], [9.37, 4.15, 5.04], [7.07, 5.87, 6.51], [11.59, 1.56, 8.02], [9.3, 3.31, 9.35], [7.09, 5.09, 10.97], [11.25, 0.91, 12.58], [11.08, 5.31, 14.18], [8.84, 3.56, 15.59], [11.09, 1.84, 17.07], [13.34, 0.11, 18.54], [8.77, 4.38, 20.04], [11.06, 2.65, 21.5], [4.69, -1.67, 11.94]], "top_of_the_easiest_route_A": [[0.85, 2.56, 0.21], [2.73, 1.5, 1.09], [2.54, 4.21, 1.71], [1.9, 0.11, 22.13], [-0.33, 3.46, 22.42], [2.28, 4.47, 23.36], [5.39, 2.56, 0.21], [7.27, 1.5, 1.09], [7.08, 4.21, 1.71], [6.44, 0.11, 22.13], [4.22, 3.46, 22.42], [6.82, 4.47, 23.36], [9.93, 2.56, 0.21], [11.82, 1.5, 1.09], [11.62, 4.21, 1.71], [10.98, 0.11, 22.13], [8.76, 3.46, 22.42], [11.36, 4.47, 23.36], [0.14, 4.98, 0.59], [4.12, 0.9, 22.95], [4.68, 4.98, 0.59], [8.66, 0.9, 22.95], [9.22, 4.98, 0.59], [13.2, 0.9, 22.95], [0.29, 3.32, 2.59], [0.35, 5.91, 3.07], [2.61, 5.08, 4.09], [0.33, 1.65, 4.53], [2.61, 0.8, 5.54], [2.61, 3.38, 6.01], [0.32, 2.56, 7.02], [0.3, 5.11, 7.53], [2.57, 4.25, 8.41], [0.41, 0.91, 8.94], [0.24, 5.99, 10.06], [2.63, 2.76, 10.36], [-1.87, 2.56, 10.57], [1.41, 4.45, 11.66], [-0.44, 4.42, 13.11], [-0.49, 1.66, 13.71], [1.96, 2.6, 14.66], [1.91, -0.0, 15.06], [-0.32, 0.88, 16.13], [1.93, 4.3, 16.57], [-0.34, 5.18, 17.57], [-0.34, 2.6, 18.06], [1.93, 3.46, 19.08], [1.93, 0.89, 19.56], [-0.33, 1.74, 20.53], [1.91, 5.2, 20.99], [4.84, 3.32, 2.59], [4.89, 5.91, 3.06], [7.16, 5.08, 4.09], [4.88, 1.64, 4.54], [7.14, 0.8, 5.57], [7.15, 3.39, 6.05], [4.89, 2.54, 7.01], [4.88, 5.13, 7.5], [7.18, 4.3, 8.54], [4.86, 0.83, 8.98], [3.29, 5.29, 10.7], [7.0, 2.71, 10.53], [4.58, 1.66, 11.35], [5.74, 4.64, 11.76], [3.99, 4.24, 13.22], [4.12, 1.7, 13.64], [6.46, 2.6, 14.63], [6.49, 0.05, 15.1], [4.22, 0.88, 16.11], [6.48, 4.3, 16.6], [4.21, 5.18, 17.59], [4.21, 2.6, 18.08], [6.48, 3.46, 19.08], [6.48, 0.89, 19.56], [4.21, 1.74, 20.53], [6.45, 5.2, 20.99], [9.37, 3.32, 2.59], [9.43, 5.91, 3.06], [11.69, 5.08, 4.09], [9.41, 1.65, 4.54], [11.69, 0.81, 5.55], [11.69, 3.39, 6.03], [9.41, 2.55, 7.04], [9.42, 5.1, 7.5], [11.66, 4.28, 8.55], [9.42, 0.87, 8.93], [9.42, 5.93, 9.98], [12.13, 0.14, 10.03], [9.03, 1.55, 11.31], [10.3, 3.46, 12.3], [7.76, 3.63, 12.74], [8.86, 1.62, 13.77], [11.0, 2.64, 14.62], [11.01, 0.02, 15.11], [8.75, 0.88, 16.14], [11.02, 4.31, 16.59], [8.75, 5.18, 17.58], [8.75, 2.62, 18.05], [11.01, 3.46, 19.08], [11.02, 0.89, 19.56], [8.76, 1.74, 20.53], [10.99, 5.2, 20.99], [0.39, 0.76, 2.11], [2.6, 2.49, 3.56], [0.34, 4.22, 5.05], [-1.95, 5.96, 6.53], [2.63, 1.69, 8.02], [0.31, 3.46, 9.44], [-1.92, 5.13, 11.02], [1.9, 5.15, 14.16], [-0.34, 3.43, 15.52], [1.93, 1.74, 17.08], [4.2, 0.04, 18.55], [-0.34, 4.33, 20.04], [1.96, 2.62, 21.51], [4.93, 0.76, 2.11], [7.14, 2.49, 3.57], [4.88, 4.23, 5.05], [2.6, 5.96, 6.54], [7.13, 1.68, 8.04], [4.87, 3.47, 9.44], [9.12, 5.79, 12.46], [6.44, 5.16, 14.2], [4.22, 3.44, 15.61], [6.47, 1.74, 17.09], [8.74, 0.03, 18.55], [4.2, 4.33, 20.04], [6.51, 2.62, 21.51], [9.48, 0.76, 2.11], [11.68, 2.49, 3.57], [9.42, 4.22, 5.05], [7.16, 5.97, 6.53], [11.68, 1.72, 8.01], [9.38, 3.38, 9.49], [6.71, 1.0, 12.59], [11.05, 0.87, 12.63], [11.06, 5.19, 14.16], [8.76, 3.43, 15.65], [11.03, 1.74, 17.1], [13.29, 0.04, 18.56], [8.74, 4.33, 20.04], [11.05, 2.62, 21.51], [0.83, 1.57, 11.98]]}, "notes_on_the_results": {"doubts": ["For Cl in place of W, with one W vacancy, at the boundary: its route along [1-10] passes a form with an atom on another element's site, and such routes weren't sought systematically.", "For Cl in place of W, with one W vacancy, at the boundary: its highest hop along [1-10] moves 5 atoms at once, by 7.9 Å in all, in a cell only 9.1 Å wide, so its barrier may depend on that width.", "The migration barrier in the easiest direction may be too high, as a route that might be lower wasn't finished.", "The migration barrier along [22-1] may be too high, as a route that might be lower wasn't finished.", "In the perfect crystal a lone W vacancy's lowest route passes through antisites in r²SCAN. Those weren't sought systematically beside the guest, so the guest's barrier may be too high, and its values don't compare with that vacancy's."]}, "run_times": ["search for forms and paths on the learned potential PET-MAD, 2 runs (80 to 143 atoms): 53 to 6,243 s each on 16 vCPUs (AMD EPYC).", "force constants on the learned potential PET-MAD, from which DFT's optimiser starts, 22 runs (143 atoms): 33 to 524 s each on 8 vCPUs (AMD EPYC, Intel Xeon).", "r²SCAN relaxations of forms, paths and saddles in the DFT code, 24 runs (143 atoms): 9 to 326 s each on one H100.", "search for forms and paths on the learned potential PET-MAD, 25 runs (80 to 143 atoms): 3 to 3,394 s each on 8 vCPUs (AMD EPYC, Intel Xeon).", "r²SCAN single point, with a search for lower electronic states, in the DFT code, 14 runs (143 to 432 atoms): 23 to 90 s each on one H100.", "PBEsol stresses of the perfect crystal, for its lattice, in the DFT code (3 atoms): 22 s on 16 vCPUs (AMD EPYC).", "PBEsol single point, with a search for lower electronic states, in the DFT code, 6 runs (143 to 432 atoms): 17 to 32 s each on one H100.", "RPBE stresses of the perfect crystal, for its lattice, in the DFT code (3 atoms): 25 s on 16 vCPUs (AMD EPYC).", "RPBE single point, with a search for lower electronic states, in the DFT code, 6 runs (143 to 432 atoms): 20 to 35 s each on one H100.", "PBEsol single point, with a search for lower electronic states, in the DFT code (144 atoms): 297 s on 16 vCPUs (Intel Xeon).", "RPBE single point, with a search for lower electronic states, in the DFT code (144 atoms): 276 s on 16 vCPUs (Intel Xeon 6975P-C).", "r²SCAN relaxations of forms, paths and saddles in the DFT code, 5 runs (80 atoms): 109 to 2,531 s each on 8 vCPUs (AMD EPYC 9755).", "r²SCAN relaxations of forms, paths and saddles in the DFT code (80 atoms): 1,050 s on 32 vCPUs (Intel Xeon 6975P-C).", "r²SCAN single point, with a search for lower electronic states, in the DFT code, 5 runs (80 to 81 atoms): 243 to 354 s each on 8 vCPUs (AMD EPYC, AMD EPYC 9755).", "PBEsol single point, with a search for lower electronic states, in the DFT code, 4 runs (80 to 81 atoms): 135 to 202 s each on 8 vCPUs (AMD EPYC, AMD EPYC 9755).", "RPBE single point, with a search for lower electronic states, in the DFT code, 4 runs (80 to 81 atoms): 141 to 186 s each on 8 vCPUs (AMD EPYC, AMD EPYC 9755).", "r²SCAN relaxation (80 atoms): 81 s on 8 vCPUs (AMD EPYC 9755).", "r²SCAN relaxation (431 atoms): 17 s on one H100."]}